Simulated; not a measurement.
{"formula": "PdS", "space_group": "P4_2/m", "property": "point defect", "of": {"defect": "interstitial H"}, "method": {"name": "r²SCAN supercell at one k-point, searched from several starting structures in PBEsol, corrected for its size, and set against HSE06's band edges", "program": "VASP 6.6.1, with our DFT code for the band edges and the permittivity, and pydefect 0.10.1 for the correction", "known_error": "Hydrogen's levels were 0.07 eV from measured ones on average in eight semiconductors; formation energies were 0.5 eV off for Schottky and Frenkel pairs, nearly all in halides, and a like calculation of neutral oxygen vacancies was 0.8 eV off."}, "notes": ["This method can miss carriers that trap themselves on low-spin Co in its oxides, so it may miss one on Pd here, and a shallow level may in truth be deep.", "H₂ is taken as no richer than at 1000 K and 1 bar, and all else is at 0 K. Steam and hydrogen's other gaseous compounds are counted only as solids at 0 K, so in a crystal that hydrogen reduces easily the true formation energy is higher.", "Only its likeliest places were calculated, so a lower one may have been missed. Only the nearest neighbours are listed, so longer bonds may be left out."], "caution": "Some of these results are doubtful; see the notes after them.", "structure": {"cell": {"a": 6.474, "c": 6.636}, "sites": [["Pd", "2c", 0, 0.5, 0], ["Pd", "2e", 0, 0, 0.25], ["Pd", "4j", 0.4681, 0.2573, 0], ["S", "8k", 0.193, 0.3079, 0.2287]], "relaxed_in": "r²SCAN", "starting_structure": "a measured one from the Crystallography Open Database"}, "values": {"host_band_gap_eV": 0.85, "stable_charges": [1, 0], "transition_levels": [{"charges": "+1/0", "above_valence_band_eV": 0.83, "below_conduction_band_eV": 0.02, "kind": "shallow donor"}], "formation_energy_with_fermi_level_at_valence_band_top_eV": {"+1": 0.14, "0": 0.98}, "formation_energy_with_fermi_level_in_mid_gap_eV": 0.57, "growth_for_these_energies": {"favours_the_defect": "most", "chemical_potentials_from_elements_at_0_K_eV": {"H": -0.71}, "in_equilibrium_with": ["H₂ gas at 1000 K and 1 bar"]}}, "ground_state": {"method": "r²SCAN", "program": "our DFT code", "energy_above_hull_meV_per_atom": 0, "magnetic_order": "none"}, "notes_on_the_results": {"notes": ["Charges from +1 to −1 were calculated, in a supercell of 64 atoms whose images lie 11.3 Å apart. There, at one mean-value k-point, away from Γ, VASP relaxed eleven defect structures with PBEsol, and then, with r²SCAN, the best at each charge that the defect held. A relaxation stops, often at its first step in the second functional, once it is predicted to gain under 4 meV more in the first or 8 meV in the second, and that gain is counted. One that runs out of steps may have up to 50 meV left. The size correction (after Kumagai and Oba) uses a static permittivity of 18 to 20 by axis, from our DFT code's perturbation theory with r²SCAN. That functional gives this crystal a direct gap of only 0.29 eV, so the permittivity is a rough one, from a coarse k-mesh that avoids the points of high symmetry.", "Aligned by the mean electrostatic potential, HSE06's valence-band top lies 0.56 eV below r²SCAN's, and its conduction-band bottom 0.14 eV above r²SCAN's, whose gap is 0.15 eV with the supercell's settings. Unless it is said below, a deep level stays put while those edges move, so its depth changes by that edge's shift.", "The level (+1/0) is shallow: no deeper state of its electron was found by a search that began in PBEsol, and a hydrogen-like model with a calculated band mass of 0.41 free-electron masses binds it by roughly 0.016 eV.", "At a charge of +1, it has 2 Pd at 1.69 Å.", "The remaining notes are on the crystal's structure and ground state.", "In r²SCAN, a gap as narrow as this crystal's is often half the real one, or less."]}, "run_times": {"this_property": ["Our DFT code, r²SCAN single point (16 atoms, 36 k-points): 7 s on 4 vCPUs (Intel Xeon 6975P-C).", "Our DFT code, HSE06 single point with band energies (16 atoms, 54 k-points, bands at 4 k-points): 82 s on 16 vCPUs (AMD EPYC).", "Our DFT code, HSE06 single point (16 atoms, 54 k-points): 77 s on 16 vCPUs (Intel Xeon).", "Our DFT code, r²SCAN single point with band energies (16 atoms, 5×5×5 k-mesh, bands at 4 k-points): 16 s on 4 vCPUs (Intel Xeon Platinum 8488C).", "Our DFT code, r²SCAN DFPT permittivity and Born charges with their ground state (16 atoms, 32 k-points): 11 min on 4 vCPUs (Intel Xeon Platinum 8488C).", "Our DFT code, r²SCAN DFPT Γ-point phonons with their ground state (16 atoms, 32 k-points): 68 min on 4 vCPUs (Intel Xeon Platinum 8259CL).", "pydefect, finite-size charge corrections, 11 runs: 2 to 3 s each on 4 vCPUs (AMD EPYC), summing to 28 s.", "Its runs, timed or not, include those on the perfect crystal, and any on an element, but not those behind its hull of competing phases."]}}